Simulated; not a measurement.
{"formula": "CaCo(AsO4)(OH)", "space_group": "P2_12_12_1", "property": "refractive index and optical absorption", "method": {"name": "r²SCAN+U by independent particles, moved to HSE06's gap, without excitons, local fields, phonons or spin–orbit coupling", "program": "dft", "known_error": "We have no test on magnets, and in our tests on 54 other crystals with direct gaps over 1.2 eV, it missed the refractive index measured below the gap by 3% on average."}, "notes": ["In a magnet one shift for all transitions is crude, and those within an ion's own shell, which colour many such crystals, are missing.", "The onsets share the error of HSE06's gap. In our tests on 44 magnetic insulators of 3d metals, HSE06 missed the measured gap, mostly an edge of absorption, by 0.7 eV on average, and was usually too wide.", "The remaining notes are on the crystal's structure and ground state.", "In our tests on oxides, the gap in r²SCAN with a U missed measured ones by 0.5 eV on average, and was about as often too wide as too narrow.", "r²SCAN+U can choose the wrong magnetic order, or give one to a crystal that really has none."], "structure": {"cell": {"a": 5.929, "b": 7.502, "c": 8.976}, "sites": [["Ca", "4a", 0.0235, 0.1299, 0.3296], ["Co", "4a", 0.2445, 0.2586, 0.9938], ["H", "4a", 0.0179, 0.9879, 0.0235], ["As", "4a", 0.0175, 0.6209, 0.821], ["O", "4a", 0.0057, 0.1024, 0.0746], ["O", "4a", 0.0105, 0.9457, 0.5584], ["O", "4a", 0.0921, 0.7894, 0.9362], ["O", "4a", 0.2316, 0.149, 0.7697], ["O", "4a", 0.2423, 0.6019, 0.7049]], "relaxed_in": "r²SCAN+U (U = 2.3 eV on Co)", "starting_structure": "a measured one from the Crystallography Open Database"}, "values": {"refractive_index_at_long_wavelengths": 1.8, "electronic_permittivity": 3.23, "refractive_index_at_589_nm": 1.82, "refractive_index_at_589_nm_by_polarisation": {"along a": 1.83, "along b": 1.8, "along c": 1.83}, "birefringence_at_long_wavelengths": 0.027, "birefringence_at_589_nm": 0.03, "abbe_number": 45, "onset_of_direct_absorption_at_1_per_μm_eV": 4.75, "onset_above_band_gap_eV": 0.74, "onset_of_direct_absorption_at_10_per_μm_eV": 5.8, "direct_absorption_at_589_nm_per_μm": 0, "efficiency_of_an_ideal_solar_cell_0.5_μm_thick_by_direct_absorption_percent": 0.0}, "measured": ["Measured: refractive index 1.777 (cobaltaustinite, at 589 nm, least principal value).", "Measured: refractive index 1.802 (at 589 nm, greatest principal value)."], "ground_state": {"method": "r²SCAN+U", "program": "dft", "energy_above_hull_meV_per_atom": 0, "magnetic_order": "antiferromagnetic"}, "notes_on_the_results": {"notes": ["Every transition is moved up by 1.07 eV, which makes the least direct gap 4.03 eV, as in HSE06. That is also its band gap, to within 0.02 eV.", "The transition across r²SCAN+U's least direct gap, at Γ, is forbidden or nearly so: its Kane energy 2|p|²/m is under 0.01 eV. The first transition at that point whose mean Kane energy is 1 eV or more lies 1.93 eV higher.", "Direct absorption that is under 1 per μm, but can still matter in a thick piece, begins at the least direct gap of 4.03 eV.", "Some polarisation reaches 1 per μm at 4.73 eV, and at 4.81 eV all of them do, a spread of 0.08 eV. By axis, it is first reached at 4.73 eV along a, 4.81 eV along b and 4.78 eV along c.", "Up to 11 eV, the mean ε₂, smoothed by 0.1 eV, has a peak of 0.31 at 4.9 eV."]}, "run_times": {"this_property": ["HSE06 single point with band energies (36 atoms, 24 k-points, bands at 4 k-points, spin-polarised): 3.7 min on 16 vCPUs (AMD EPYC).", "r²SCAN+U single point with independent-particle optics (36 atoms, 120 k-points, 60-point k-mesh for the optics, 279 bands, k·p interpolation between the k-points, spin-polarised): 3.4 min on 16 vCPUs (AMD EPYC).", "r²SCAN+U single point with independent-particle optics (36 atoms, 120 k-points, 1 k-point for the optics, 93 empty bands, spin-polarised): 5.9 min on 16 vCPUs (AMD EPYC).", "Together these used 3.5 vCPU-hours."]}}